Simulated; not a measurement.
{"formula": "SrCaZnSbP", "space_group": "Cmc2_1", "property": "lattice thermal conductivity", "of": {"temperature_K": 300}, "method": {"name": "the phonons' Boltzmann equation with three-phonon, four-phonon and isotope scattering, and wave-like tunnelling between branches, on forces from r²SCAN+rVV10", "program": "The DFT code, phono3py 4.13 and FourPhonon 1.3, with our own scripts for the force constants", "known_error": "In our test of r²SCAN near 300 K on 44 crystals that are bonded in three dimensions, it lay typically 13% above single crystals' measured values and 50% above polycrystals', and one in ten was off by a factor of 2."}, "notes": ["Sr and Ca are ordered here on sites with like surroundings, over which a real sample may mix them at random. The conductivity is the ordered model's. Scattering by disorder is left out, so the disordered alloy's may be several times lower, above all where it mixes unlike masses.", "The conductivity is a mean over directions, for the perfect lattice as it is at 0 K, whether or not that survives to this temperature.", "The force constants were fitted to the forces in 142 randomly displaced supercells, with Born charges found by perturbation theory with r²SCAN.", "The strongest bonds set the cubic forces' share, which says little of a loosely held atom.", "The carriers' medians are weighted by the heat that each mode carries, and that of the free path needn't be the product of the other two. These medians follow whichever modes still carry the heat, so more scattering can raise them.", "The carriers' speed along a direction is only its part that way, and the figures that name no direction are of the mean.", "Branches are counted from the lowest at each wavevector.", "The phonons' mesh has 918 wavevectors, and a listed mode's share of the heat is that of all its equivalent wavevectors together. The modes nearest Γ also stand for the longer waves that the mesh misses, so their shares, and those of the lowest frequencies, depend on the mesh.", "Tunnelling between branches is in the conductivity, and is left out of the shares of the heat and of the medians.", "Wavevectors q are in the reciprocal axes of the conventional cell. After ≡ comes the shortest equivalent one.", "The values leave out spin–orbit coupling."], "caution": "The crystal's structure or ground state is in some doubt; see the notes after the results.", "structure": {"cell": {"a": 4.272, "b": 17.81, "c": 7.123}, "sites": [["Sr", "4a", 0, 0.0093, 0], ["Ca", "4a", 0, 0.1915, 0.2372], ["Zn", "4a", 0, 0.3642, 0.0627], ["Sb", "4a", 0, 0.1708, 0.7522], ["P", "4a", 0, 0.4225, 0.7712]], "relaxed_in": "r²SCAN+rVV10", "starting_structure": "a calculated one from the Open Quantum Materials Database"}, "values": {"conductivity_W_per_m_K": 1.8, "conductivity_by_axis_W_per_m_K": {"a": 2.8, "b": 1.2, "c": 1.5}, "isotopically_pure_conductivity_W_per_m_K": 1.8, "conductivity_in_100_nm_grains_W_per_m_K": 1.3, "conductivity_by_axis_within_one_100_nm_grain_W_per_m_K": {"a": 2.0, "b": 0.78, "c": 1.1}, "frequency_below_which_heat_is_carried_in_100_nm_grains_cm-1": {"50%": 54, "90%": 152}, "percent_of_heat_by_the_lowest_three_branches_in_100_nm_grains": 55, "lattice_thermal_diffusivity_mm2_per_s": 1.2, "isochoric_heat_capacity_MJ_per_m3_K": 1.45, "heat_carriers": {"median_free_path_nm": 24, "median_speed_km_per_s": 2.3, "median_lifetime_ps": 11, "percent_of_heat_capacity_that_carries_half_the_heat": 0.72}, "heat_carriers_along_the_best_direction": {"median_speed_km_per_s": 1.5, "median_lifetime_ps": 8.1, "percent_of_heat_capacity_that_carries_half_the_heat": 0.86}, "heat_carriers_along_the_worst_direction": {"median_speed_km_per_s": 1.9, "median_lifetime_ps": 18, "percent_of_heat_capacity_that_carries_half_the_heat": 0.11}, "frequency_below_which_heat_is_carried_cm-1": {"50%": 39, "90%": 126}, "percent_of_heat_by_frequency_cm-1": {"0 to 20": 14, "20 to 40": 39, "40 to 60": 15, "60 to 80": 10, "80 to 100": 6, "100 to 120": 5, "120 to 140": 2, "140 to 160": 2, "160 to 180": 1, "180 to 200": 2, "over 200": 4}, "percent_of_heat_by_branch": {"1": 22, "2": 23, "3": 23, "4": 3, "5": 4, "6": 3, "7 to 30": 21}, "modes_that_carry_the_most_heat": [{"branch": 3, "at": "q = (1/17, 0, 0)", "equivalent_wavevectors": 2, "frequency_cm-1": 24, "speed_km_per_s": 5.1, "lifetime_ps": 66, "percent_of_heat": 5.0}, {"branch": 3, "at": "q = (1/17, 0, 1/9)", "equivalent_wavevectors": 4, "frequency_cm-1": 31, "speed_km_per_s": 4.5, "lifetime_ps": 20, "percent_of_heat": 2.4}, {"branch": 3, "at": "q = (0, 1/3, 0)", "equivalent_wavevectors": 2, "frequency_cm-1": 28, "speed_km_per_s": 4.3, "lifetime_ps": 28, "percent_of_heat": 2.3}, {"branch": 3, "at": "q = (1/17, 1/3, 0)", "equivalent_wavevectors": 4, "frequency_cm-1": 35, "speed_km_per_s": 4.3, "lifetime_ps": 18, "percent_of_heat": 2.3}, {"branch": 1, "at": "q = (1/17, 0, 0)", "equivalent_wavevectors": 2, "frequency_cm-1": 12, "speed_km_per_s": 2.6, "lifetime_ps": 110, "percent_of_heat": 2.3}, {"branch": 3, "at": "q = (1/17, 1/3, 1/9)", "equivalent_wavevectors": 8, "frequency_cm-1": 39, "speed_km_per_s": 3.8, "lifetime_ps": 14, "percent_of_heat": 2.2}, {"branch": 2, "at": "q = (1/17, 1/3, 1/9)", "equivalent_wavevectors": 8, "frequency_cm-1": 26, "speed_km_per_s": 2.6, "lifetime_ps": 30, "percent_of_heat": 2.2}, {"branch": 2, "at": "q = (0, 0, 1/9)", "equivalent_wavevectors": 2, "frequency_cm-1": 14, "speed_km_per_s": 2.6, "lifetime_ps": 94, "percent_of_heat": 2.2}], "heat_capacity_weighted_anharmonic_linewidth_percent_of_frequency": 2.1, "cubic_forces_at_classical_thermal_displacements_percent_of_harmonic": 19, "four_phonon_percent_of_heat_carrying_phonons_scattering": 9, "tunnelling_percent_of_conductivity": 6}, "ground_state": {"method": "r²SCAN+rVV10", "program": "dft", "energy_above_hull_meV_per_atom": 55, "magnetic_order": "none"}, "notes_on_the_results": {"notes": ["The conductivity would be 10% higher without four-phonon scattering, and 1% lower in the relaxation-time approximation.", "Our own correction for the longest sound waves, which phono3py's mesh samples poorly, gives 13% of the conductivity.", "The grains' walls are taken to scatter every phonon. The conductivity in grains includes 0.11 W/(m K) of tunnelling, which was calculated again with the walls' scattering added to the modes' widths. The values by axis within one grain include tunnelling.", "Tunnelling isn't calculated again for the mean values without four-phonon scattering and with one isotope of each element, but is held at 0.11 W/(m K).", "By the fitted force constants, the lowest optical mode at Γ is 54 cm⁻¹, moving the atoms mostly along c, with 46% of its kinetic energy on Zn, 35% on Sb and 13% on Ca; and the lowest mode of the waves that double the cell, at the zone-boundary point q = (1, 0, 0) ≡ (0, 1, 0), is 33 cm⁻¹, moving the atoms mostly along c, with 32% of its kinetic energy on Zn, 28% on Sb, 21% on Sr and 11% on Ca. Under 40 cm⁻¹ the fit can be off by tens of cm⁻¹, and can hide a weak instability. A mode can be low because its atoms are heavy, so these shares needn't show which atom is held most loosely.", "A separate calculation of its harmonic spectrum, by frozen waves, found no imaginary mode at its own wavevectors.", "The remaining notes are on the crystal's structure and ground state.", "In r²SCAN+rVV10, a gap as narrow as this crystal's is often half the real one, or less."]}, "run_times": {"this_property": ["Drawing of randomly displaced supercells: 1 s on 4 vCPUs (AMD EPYC).", "r²SCAN+rVV10 single point, 146 runs: from 12 s (30 atoms, 24 k-points) to 2.2 min (50 atoms, 40 k-points) on 16 vCPUs, summing to 99 min.", "r²SCAN DFPT permittivity and Born charges with their ground state (10 atoms, 120 k-points, 720-point k-mesh for the density and further k-points of its own for the field's response): 5.7 min on 16 vCPUs (Intel Xeon).", "phono3py and FourPhonon, phonon Boltzmann transport with three-phonon scattering and randomly sampled four-phonon processes, after a fit of force constants to given forces (10 atoms, 918 three-phonon q-points): 3.4 min on 16 vCPUs (Intel Xeon).", "Together these used 29 vCPU-hours."]}}